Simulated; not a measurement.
{"formula": "Ag2GeTeO6", "space_group": "R3", "property": "second-order optical susceptibility", "method": {"name": "r²SCAN perturbation theory to third order, for the electrons at low frequency with the ions held", "program": "The DFT code, with our own scripts for the figures over directions", "known_error": "In our tests on CdTe, ZnGeP₂, GaAs and ZnO, whose gaps in r²SCAN are under 1.5 eV, the largest entries were 1.2, 1.2, 1.35 and 3.2 times those measured with infrared light (ZnO's by Zu et al., arXiv:2304.14532), and a smaller entry was far rougher."}, "notes": ["The response has local fields but no excitons, and keeps r²SCAN's own gap, which is about 0.9 eV on its k-mesh, though a mesh can miss the band edges.", "d is half of χ⁽²⁾, in Voigt's notation with x along a and z along c. Symmetry, and Kleinman's at low frequency, gives the entries that aren't listed, and all change sign in the inverted crystal.", "A powder's d is Kurtz and Perry's root mean square over orientations, which ignores phase matching. The largest d is a size, without its sign.", "Miller's ratio is the powder's d over the cube of the mean linear susceptibility.", "The values leave out spin–orbit coupling.", "The remaining notes are on the crystal's structure and ground state.", "r²SCAN puts Cu's and Ag's filled d levels too high, so such a compound's gap is typically 0.8 to 1.5 eV too narrow, and can close."], "structure": {"cell": {"a": 5.115, "c": 17.043}, "sites": [["Ag", "3a", 0, 0, 0], ["Ag", "3a", 0, 0, 0.2862], ["Ge", "3a", 0, 0, 0.4788], ["Te", "3a", 0, 0, 0.8062], ["O", "9b", 0.0096, 0.3891, 0.0786], ["O", "9b", 0.0504, 0.7169, 0.5388]], "relaxed_in": "r²SCAN", "starting_structure": "a calculated one, made by putting other elements into a structure from the Materials Project or the Crystallography Open Database and relaxing it with the learned potential PET-OMat"}, "values": {"powder_d_pm_per_V": 3.68, "largest_d_with_pump_and_harmonic_polarised_alike_pm_per_V": 7.32, "light_polarised_for_that_d": "along c", "d_pm_per_V": {"d33": -7.32, "d31": -1.22, "d22": -0.65, "d11": 0.14}, "refractive_indices_for_light_polarised": {"across c": 2.093, "along c": 2.088}, "miller_ratio_pm_per_V": 0.096}, "ground_state": {"method": "r²SCAN", "program": "dft", "energy_above_hull_meV_per_atom": 0, "magnetic_order": "none"}, "run_times": {"this_property": ["r²SCAN DFPT Raman tensors and χ⁽²⁾ with their ground state (10 atoms, 5×5×5 k-mesh, 9×9×9 k-mesh for the density and further k-points of its own for the field's response): 6.7 min on 16 vCPUs (AMD EPYC)."]}}